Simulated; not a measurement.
{"formula": "GaBF4", "space_group": "Pnma", "property": "spin–orbit splittings at the band edges", "method": {"name": "r²SCAN with spin–orbit coupling", "program": "dft", "known_error": "In our tests on 11 semiconductors with no atom heavier than tellurium, r²SCAN's split-off energies were typically 5% under the measured ones (in Carrier and Wei, arXiv:cond-mat/0403409), while its gaps are usually too narrow, and its spin splittings have had only one test against measurement (Sakano et al., arXiv:1205.3005)."}, "notes": ["The bands, and so the gap, were made self-consistent with spin–orbit coupling, with no atom moved.", "The crystal has an inversion, which with time reversal keeps every level twofold, so no band's spins are split.", "Coordinates of k are in the reciprocal axes of the conventional cell.", "The remaining notes are on the crystal's structure and ground state.", "The gap of a halide in r²SCAN is typically 25 to 35% too narrow, by our tests."], "values": {"r²SCAN_gap_without_the_coupling_eV": 5.36, "r²SCAN_gap_with_the_coupling_eV": 5.35, "valence_top_at": "near k = (0, 0.38, 0)", "conduction_bottom_at": "zone-boundary point k = (0, 0.5, 0.5)", "valence_spin_splitting_meV": 0, "valence_spin_splitting_coefficient_α_eV_Å": 0, "conduction_spin_splitting_meV": 0, "conduction_spin_splitting_coefficient_α_eV_Å": 0}, "structure": {"cell": {"a": 8.698, "b": 5.434, "c": 7.098}, "sites": [["Ga", "4c", 0.1929, 0.25, 0.1842], ["B", "4c", 0.076, 0.25, 0.6778], ["F", "4c", 0.1923, 0.25, 0.5396], ["F", "4c", 0.4312, 0.25, 0.9039], ["F", "8d", 0.0943, 0.0388, 0.791]], "relaxed_in": "r²SCAN", "starting_structure": "a calculated one from the Alexandria database"}, "ground_state": {"method": "r²SCAN", "program": "dft", "energy_above_hull_meV_per_atom": 11, "magnetic_order": "none"}, "notes_on_the_results": {"notes": ["Without the coupling, neither edge is a threefold level that lies clear of the other bands, so no split-off energy is given."]}, "run_times": {"this_property": ["r²SCAN+SOC single point with band energies (24 atoms, 36 k-points, with a search for the band edges over many further k-points): 16 s on 16 vCPUs (AMD EPYC)."]}}